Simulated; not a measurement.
{"formula": "C14H13CuN2O6P", "space_group": "P-1", "property": "relaxed structure and formation energy", "method": {"name": "r²SCAN+rVV10", "program": "dft", "known_error": "On molecular and organic crystals with hydrogen in our tests, none with a Hubbard U, it put 14 formation energies 0.1 eV per atom below their measured enthalpies, and made volumes 5% too small, on average. Its competing phases and elements may have used any of our builds. Put on one zero, their energies agreed within 0.13 meV per atom in nine of ten, but about one magnetic run in fifty ended in another state."}, "notes": ["The hull is built from a list of measured and predicted phases of these elements, in the same method. Most of those were relaxed by a learned potential and then loosely by DFT, which in a few left the potential's cell as it was.", "In our tests the cohesive energies of 22 transition metals missed by 0.4 eV per atom on average, and a compound carries its elements' errors in proportion.", "The formation energy leaves out zero-point energy, which matters with so much hydrogen.", "An organic compound can lie far above the hull and still keep, since its bonds change only over high barriers.", "The groups are judged by their atoms' distances, and leave out bonds to metals.", "A label such as N1 counts that element's sites, in the structure's order.", "The formation energy is relative to N₂ molecules, H₂ molecules, fcc Cu, graphite, black P (measured enthalpies usually start from red P or else from white P, which lies higher) and O₂ molecules.", "Our list of phases has no other structure of this formula, so none was compared.", "r²SCAN binds monovalent Cu in oxides too weakly against divalent Cu and the metal, by about 0.1 eV for each Cu atom in our test against measurement. So it makes Cu₂O unstable against CuO and Cu, though the real one is stable.", "Without a U, the gap in r²SCAN+rVV10 of a compound with moments on an open d shell can be several times too narrow.", "r²SCAN+rVV10 can choose the wrong magnetic order, or give one to a crystal that really has none."], "caution": "Some of these results are doubtful; see the notes after them.", "structure": {"cell": {"a": 7.883, "b": 8.589, "c": 11.898, "alpha": 109.95, "beta": 102.96, "gamma": 104.13}, "sites": [["N", "2i", 0.0228, 0.3302, 0.289], ["N", "2i", 0.1809, 0.8741, 0.6326], ["H", "2i", 0.0306, 0.8319, 0.2873], ["H", "2i", 0.057, 0.4029, 0.1458], ["H", "2i", 0.1582, 0.0361, 0.2115], ["H", "2i", 0.2563, 0.4263, 0.7646], ["H", "2i", 0.3245, 0.0583, 0.4474], ["H", "2i", 0.2892, 0.5258, 0.0217], ["H", "2i", 0.3622, 0.6417, 0.2809], ["H", "2i", 0.3585, 0.0439, 0.2167], ["H", "2i", 0.3572, 0.1691, 0.0863], ["H", "2i", 0.4166, 0.0769, 0.6714], ["H", "2i", 0.4464, 0.6235, 0.6912], ["H", "2i", 0.4449, 0.3936, 0.1097], ["H", "2i", 0.4896, 0.7029, 0.5129], ["Cu", "2i", 0.2237, 0.8603, 0.8013], ["C", "2i", 0.0183, 0.7518, 0.546], ["C", "2i", 0.0434, 0.2705, 0.5809], ["C", "2i", 0.0715, 0.8443, 0.3843], ["C", "2i", 0.0908, 0.3593, 0.4118], ["C", "2i", 0.119, 0.4297, 0.2446], ["C", "2i", 0.2045, 0.2252, 0.9418], ["C", "2i", 0.2144, 0.4085, 0.6665], ["C", "2i", 0.236, 0.9702, 0.4744], ["C", "2i", 0.2589, 0.494, 0.4974], ["C", "2i", 0.2875, 0.9812, 0.5981], ["C", "2i", 0.2896, 0.5652, 0.3227], ["C", "2i", 0.3171, 0.5173, 0.6267], ["C", "2i", 0.3591, 0.5985, 0.4489], ["C", "2i", 0.3854, 0.2566, 0.039], ["P", "2i", 0.4389, 0.7893, 0.029], ["O", "2i", 0.1029, 0.0674, 0.869], ["O", "2i", 0.1632, 0.3569, 0.9374], ["O", "2i", 0.2685, 0.7638, 0.9259], ["O", "2i", 0.2887, 0.1032, 0.263], ["O", "2i", 0.3874, 0.6545, 0.0873], ["O", "2i", 0.4761, 0.0257, 0.8625]], "relaxed_in": "r²SCAN+rVV10", "before_relaxation": {"source": "a measured one from the Crystallography Open Database", "space_group": "P-1", "cell": {"a": 8.17, "b": 8.616, "c": 11.698, "alpha": 103.58, "beta": 104.18, "gamma": 105.03}, "sites": [["N", "2i", 0.0171, 0.33, 0.2843], ["N", "2i", 0.1776, 0.8714, 0.6342], ["H", "2i", 0.0323, 0.8334, 0.3055], ["H", "2i", 0.0675, 0.4131, 0.1548], ["H", "2i", 0.183, 0.034, 0.224], ["H", "2i", 0.2554, 0.426, 0.7419], ["H", "2i", 0.2939, 0.0408, 0.4471], ["H", "2i", 0.3201, 0.5629, 0.0293], ["H", "2i", 0.3409, 0.6275, 0.2748], ["H", "2i", 0.342, 0.041, 0.218], ["H", "2i", 0.3717, 0.1805, 0.0855], ["H", "2i", 0.3856, 0.0595, 0.6529], ["H", "2i", 0.4222, 0.6046, 0.6692], ["H", "2i", 0.4363, 0.3692, 0.0879], ["H", "2i", 0.4591, 0.6834, 0.4853], ["Cu", "2i", 0.229, 0.8623, 0.8045], ["C", "2i", 0.0168, 0.7482, 0.5495], ["C", "2i", 0.0475, 0.2758, 0.5752], ["C", "2i", 0.0633, 0.8386, 0.3886], ["C", "2i", 0.0887, 0.3618, 0.4062], ["C", "2i", 0.1103, 0.4283, 0.2395], ["C", "2i", 0.2127, 0.2217, 0.9388], ["C", "2i", 0.2178, 0.4138, 0.6576], ["C", "2i", 0.224, 0.9645, 0.4752], ["C", "2i", 0.2552, 0.4943, 0.4881], ["C", "2i", 0.2791, 0.9776, 0.5976], ["C", "2i", 0.2796, 0.5624, 0.3141], ["C", "2i", 0.3168, 0.5187, 0.6164], ["C", "2i", 0.3515, 0.5965, 0.4379], ["C", "2i", 0.3913, 0.2525, 0.0342], ["P", "2i", 0.4398, 0.7872, 0.0313], ["O", "2i", 0.1126, 0.0686, 0.8654], ["O", "2i", 0.1705, 0.3532, 0.9363], ["O", "2i", 0.2763, 0.767, 0.9281], ["O", "2i", 0.2889, 0.0906, 0.2595], ["O", "2i", 0.3891, 0.6495, 0.085], ["O", "2i", 0.4736, 0.0314, 0.8627]]}}, "values": {"formation_energy_eV_per_atom": -0.45, "energy_above_hull_meV_per_atom": 198, "cohesive_energy_eV_per_atom": 5.12, "band_gap_eV": 1.86, "gap_is_direct": true, "least_direct_gap_eV": 1.86, "density_g_per_cm3": 1.92, "volume_Å3_per_atom": 9.34, "magnetic_order": "antiferromagnetic", "kind_of_order_is_decided_in_this_method": false, "net_moment_μB_per_formula_unit": 0.0, "covalent_groups_of_non_metals_per_formula_unit": {"C12H8N2": 1, "H2O": 1, "C2H3O5P": 1}, "dimensions_of_bonding": 1, "is_polar": false, "nearest_neighbours_Å": {"H–O": 0.97, "H–C": 1.08, "C–O": 1.26, "N–C": 1.32, "C–C": 1.36, "P–O": 1.51, "Cu–O": 1.94}, "neighbours": {"N1 and N2": "2 C at 1.32 to 1.35 Å (119° apart) and 1 Cu at 1.98 to 2.01 Å", "H1, H2, H4, H5, H7, H9, H10, H11, H12 and H13": "1 C at 1.08 to 1.09 Å", "H3 and H8": "1 O at 0.97 to 0.98 Å, facing 1 O at 1.87 to 1.89 Å (O–H···O 169 to 171°)", "H6": "2 O at 1.07 and 1.40 Å (179° apart)", "Cu": "3 O (2 at 1.94 and 1 at 2.22 Å) and 2 N at 1.98 and 2.01 Å [CuO₃N₂ square pyramid]", "C1 and C4": "1 N at 1.35 Å and 2 C at 1.41 to 1.42 Å", "C2 and C9": "3 C at 1.40 to 1.43 Å", "C3, C7, C8, C11, C12 and C13": "1 H at 1.08 to 1.09 Å and 2 C at 1.36 to 1.43 Å (C–C–C 119 to 121°)", "C5 and C10": "1 H at 1.08 Å, 1 N at 1.32 to 1.33 Å and 1 C at 1.40 Å (N–C–C 121 to 122°)", "C6": "2 O at 1.26 and 1.27 Å (123° apart) and 1 C at 1.52 Å", "C14": "2 H at 1.09 Å (109° apart), 1 C at 1.52 Å and 1 P at 1.81 Å (C–C–P 114°)", "P": "3 O (1 at 1.51, 1 at 1.53 and 1 at 1.56 Å) and 1 C at 1.81 Å", "O1": "1 C at 1.26 Å and 1 Cu at 2.22 Å (C–O–Cu 121°)", "O2": "1 C at 1.27 Å and 1 H at 1.40 Å", "O3 and O6": "1 P at 1.51 to 1.53 Å and 1 Cu at 1.94 Å (P–O–Cu 128 to 134°)", "O4": "2 H at 0.97 and 0.98 Å (105° apart)", "O5": "1 H at 1.07 Å and 1 P at 1.56 Å"}, "lowest_mixture_of_other_formulas": [{"formula": "(NH4)2HPO4", "space_group": "P2_1/c", "share_of_atoms": 0.432, "formation_energy_eV_per_atom": -1.097, "structure_is_from": "the Materials Project"}, {"formula": "C", "share_of_atoms": 0.378}, {"formula": "H2O", "space_group": "R-3", "share_of_atoms": 0.162, "formation_energy_eV_per_atom": -1.067, "structure_is_from": "the Materials Project"}, {"formula": "Cu", "share_of_atoms": 0.027}], "energy_above_that_mixture_meV_per_atom": 198}, "measured": ["Measured at 288 K: a = 8.170 Å, b = 8.616 Å, c = 11.698 Å, α = 103.58°, β = 104.18° and γ = 105.03° (Zhao et al., Acta Crystallographica E, 2006; COD 2208114). The relaxed volume is 5.4% smaller. In the measured cell, the relaxed fractional coordinates put every atom but H within 0.13 Å of its measured place, and every H within 0.33 Å. A measured place of H is often rough, above all where it was found with X-rays, which hardly see H and put it too near the atom that it is bonded to. One C atom's 2 nearest C in the measured crystal lie at a mean of 1.38 Å, and in the relaxed one the same atoms lie at a mean of 1.41 Å. Either the calculation or the measurement may be at fault, since published coordinates are often much less sure than the cell."], "notes_on_the_results": {"notes": ["DFT reaches this structure both by itself and after a learned potential has taken the relaxation's first steps. No distortion of lower symmetry was looked for, except any that an order of spins or orbitals brings, so the crystal may be unstable against one.", "The lowest orders that were compared lie within 1 meV per magnetic atom of each other, so in this method the crystal would order only below about 10 K, if at all, unless other pairs of spins couple more strongly.", "Its volume ends 5% smaller than in the measured structure from which it began. The calculation leaves out thermal and zero-point expansion.", "Through its 2 N and 3 O, Cu shares corners with 2 P. Through its 3 O, P shares corners with 2 Cu. That count leaves out C.", "The strongest bonds, judged by their lengths, form chains and separate H₂O groups, and the shortest contact between those is H–O at 1.87 Å. Between atoms other than H it is O–O at 2.83 Å.", "The magnetic order is undecided, since the lowest states are too close to rank with confidence.", "The gap depends on the order: in r²SCAN+rVV10 and on the same k-points, another state, with a net moment of 1.0 μB per formula unit, has a gap that is 0.07 eV narrower.", "The band gap is direct, at the zone-boundary point k = (0, 0.5, −0.5). The valence bands are as high at the zone-boundary point k = (0, 0.5, 0), to within 0.01 eV. The conduction bands are as low at the zone-boundary point k = (0.5, 0, 0), to within 0.01 eV. Here k is in the reciprocal axes of the conventional cell."]}, "run_times": {"relaxation_and_ground_state": ["The learned potential PET-MAD, first guess at the structure, which DFT may not use (74 atoms): 74 s on 4 vCPUs (AMD EPYC).", "r²SCAN+rVV10 single point, 32 runs: from 8 s (74 atoms, 12 k-points, light settings) to 84 s (148 atoms, 6 k-points, spin-polarised, light settings) on 16 vCPUs, summing to 18 min.", "r²SCAN+rVV10 relaxation, 7 runs (spin-polarised): from 27 s (74 atoms, 12 k-points, 2 steps) to 3.8 min (148 atoms, 8 k-points, 17 steps) on 16 vCPUs, summing to 13 min.", "r²SCAN+rVV10 single point with band energies, 2 runs (74 atoms, 60 k-points, spin-polarised): 5.0 min (bands at 53 k-points) and 5.2 min (bands at 93 k-points) on 16 vCPUs.", "Together these used 11 vCPU-hours."]}}